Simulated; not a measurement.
{"formula": "RaCoPoO6", "space_group": "C2", "property": "band gap", "method": {"name": "HSE06, without phonons or spin–orbit coupling, but for the values that name the coupling", "program": "dft", "known_error": "In our tests on 44 magnetic insulators of 3d metals, HSE06 missed the measured gap, mostly an edge of absorption, by 0.7 eV on average, and was usually too wide."}, "notes": ["Whether the gap is direct is judged in the zone of the magnetic cell, which is twice as large as the crystal's primitive cell and folds its bands.", "Excitations within a partly filled d shell can absorb light far below this gap.", "That is with the moments along c, and is only an estimate, since a magnet's band edges may be other states in the two methods.", "The remaining notes are on the crystal's structure and ground state.", "The crystal's structure is within 0.1 Å of space group P312.", "Nearly all the compounds of Po and Ra from which the hull is built are copies of like elements' compounds, so a missing competing phase is likelier than usual.", "r²SCAN+U can choose the wrong magnetic order, or give one to a crystal that really has none.", "With a U, an order of the d orbitals can distort a crystal far more than it really does."], "caution": "The crystal's structure or ground state is in some doubt; see the notes after the results.", "values": {"band_gap_eV": 3.05, "gap_type": "direct", "least_direct_gap_eV": 3.05, "band_gap_with_spin_orbit_eV": 3.03, "sizes_of_the_largest_moments_within_atomic_spheres_μB": {"Co": 0.94}}, "structure": {"cell": {"a": 5.249, "b": 9.014, "c": 6, "beta": 90.56}, "sites": [["Ra", "2a", 0, 0, 0], ["Co", "2b", 0, 0.6705, 0.5], ["Po", "2b", 0, 0.3328, 0.5], ["O", "4c", 0.1105, 0.5115, 0.687], ["O", "4c", 0.1744, 0.7982, 0.686], ["O", "4c", 0.21, 0.187, 0.6871]], "relaxed_in": "r²SCAN+U (U = 2.3 eV on Co)", "starting_structure": "a guess, made by putting other elements into another crystal's structure, with its cell estimated from like compounds, by learned potentials and a fit to DFT's volumes"}, "ground_state": {"method": "r²SCAN+U", "program": "dft", "energy_above_hull_meV_per_atom": 30, "band_gap_eV": 1.82, "band_gap_with_spin_orbit_eV": 1.8, "magnetic_order": "antiferromagnetic"}, "notes_on_the_results": {"notes": ["The gap with spin–orbit coupling is HSE06's, less the 0.02 eV that the coupling takes from the gap in r²SCAN+U on this structure.", "The remaining notes are on the crystal's structure and ground state.", "The crystal's relaxation began in space group P312 with 9 atoms in the primitive cell, and didn't keep that symmetry."]}, "run_times": {"this_property": ["HSE06 single point with band energies (18 atoms, 30 k-points, bands at 4 k-points, spin-polarised): 2.1 min on 32 vCPUs (Intel Xeon)."]}}